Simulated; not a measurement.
{"formula": "VPd6Al", "space_group": "P4/mmm", "property": "altermagnetism and spin splitting", "method": {"name": "r²SCAN", "program": "dft", "known_error": "Its classing of a given order agreed with a second analysis for all 137 antiferromagnets in our tests, so it is as sure as the calculated order and structure."}, "notes": ["In the calculated order, spins are opposed in all of the V–V pairs at 3.87 Å and in none at 5.47 Å. The real crystal's pattern can be another.", "The remaining notes are on the crystal's structure and ground state.", "r²SCAN can give a metal moments that are too large, or that the real one lacks, and can choose the wrong order."], "structure": {"cell": {"a": 3.866, "c": 7.754}, "sites": [["V", "1a", 0, 0, 0], ["Pd", "1c", 0.5, 0.5, 0], ["Pd", "1d", 0.5, 0.5, 0.5], ["Pd", "4i", 0, 0.5, 0.2488], ["Al", "1b", 0, 0, 0.5]], "relaxed_in": "r²SCAN", "starting_structure": "a calculated one from the Alexandria database"}, "values": {"is_altermagnet": false, "largest_spin_moment_within_a_sphere_μB": 1.59}, "ground_state": {"method": "r²SCAN", "program": "dft", "energy_above_hull_meV_per_atom": 2, "magnetic_order": "antiferromagnetic"}, "notes_on_the_results": {"notes": ["It isn't an altermagnet, since a translation takes one spin's atoms to the other's, which makes the two spins' bands the same at every k-point. None of the orders that were searched is one."]}}